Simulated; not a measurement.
{"formula": "Tl2PtNp3O12", "space_group": "R-3m", "property": "band gap", "method": {"name": "HSE06, without phonons or spin–orbit coupling", "program": "dft", "known_error": "We have no test on such magnets, and in our tests on four magnetic dioxides of actinides HSE06 missed the measured gap by 0.3 eV on average."}, "notes": ["Spin–orbit coupling, which is left out, splits a partly filled f shell, and may change this gap markedly.", "Coordinates of k are in the reciprocal axes of the conventional cell.", "The remaining notes are on the crystal's structure and ground state.", "A partly filled 5f shell has several states in r²SCAN, and a calculation can end in one that is up to 0.1 eV per atom above the lowest, with another gap and another ranking of the magnetic orders.", "The ground state's moments on neptunium are the spins alone, without the orbital moments that spin–orbit coupling brings. The real moments on neptunium, and their order, may be quite different, or they may vanish.", "r²SCAN puts the filled 5f levels of neptunium too high and the empty ones too low, so the real gap may be much wider than r²SCAN's, as it was by 1.5 to 2 eV in our tests of three dioxides.", "r²SCAN can choose the wrong magnetic order, or give one to a crystal that really has none."], "caution": "The crystal's structure or ground state is in some doubt; see the notes after the results.", "structure": {"cell": {"a": 7.814, "c": 17.8}, "sites": [["Tl", "6c", 0, 0, 0.3441], ["Pt", "3a", 0, 0, 0], ["Np", "9d", 0.5, 0, 0.5], ["O", "18h", 0.123, 0.877, 0.94], ["O", "18h", 0.1241, 0.8759, 0.1959]], "relaxed_in": "r²SCAN", "starting_structure": "a calculated one from the Alexandria database"}, "values": {"band_gap_eV": 2.57, "gap_type": "direct", "valence_top_at": "zone-boundary point k = (0, 0, 1.5)", "conduction_bottom_at": "zone-boundary point k = (0, 0, 1.5)", "least_direct_gap_eV": 2.57, "band_gap_with_spin_orbit_eV": null}, "ground_state": {"method": "r²SCAN", "program": "dft", "energy_above_hull_meV_per_atom": 80, "band_gap_eV": 1.37, "band_gap_with_spin_orbit_eV": 1.18, "magnetic_order": "ferrimagnetic", "kind_of_order_is_decided_in_this_method": false}, "notes_on_the_results": {"notes": ["Both edges belong to the majority spin.", "HSE06 with spin–orbit coupling isn't set up here for magnets. The change that the coupling makes in r²SCAN would leave a gap of 2.39 eV, but what it does to this partly filled shell there needn't hold in HSE06.", "The remaining notes are on the crystal's structure and ground state.", "The magnetic order is undecided, since the lowest states are too close to rank with confidence.", "The gap depends on the order: in r²SCAN and on the same k-points, another state, with opposed spins and no net moment, has a gap that is 0.07 eV wider."]}, "run_times": {"this_property": ["HSE06 single point with band energies, 2 runs (18 atoms, 3×3×3 k-mesh, bands at 6 k-points, spin-polarised): 6.2 to 6.6 min each on 16 vCPUs (Intel Xeon).", "PBEsol+U single point, 2 runs (18 atoms, 2×2×2 k-mesh, spin-polarised): 31 s each on 4 vCPUs (Intel Xeon).", "PBEsol+U search for the lowest filling of the orbitals (18 atoms, 2×2×2 k-mesh, spin-polarised, light settings): 54 s on 4 vCPUs (Intel Xeon).", "Together these used 3.5 vCPU-hours."]}}